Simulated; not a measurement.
{"formula": "Ca3PdIn3Si2", "space_group": "P-62m", "property": "relaxed structure and formation energy", "method": {"name": "r²SCAN", "program": "dft", "known_error": "On alloys and other crystals with few anions or none in our tests, it missed measured formation enthalpies by 0.05 eV per atom and volumes by 1.5% on average. Its competing phases and elements may have used any of our builds. Put on one zero, their energies agreed within 0.13 meV per atom in nine of ten, but about one magnetic run in fifty ended in another state."}, "notes": ["A learned potential took the relaxation's first steps, and DFT finished it. No distortion of lower symmetry was looked for, except any that an order of spins or orbitals brings, so the crystal may be unstable against one.", "The hull is built from a list of measured and predicted phases of these elements, in the same method. Most of those were relaxed by a learned potential and then loosely by DFT, which in a few left the potential's cell as it was.", "In our tests the cohesive energies of 22 transition metals missed by 0.4 eV per atom on average, and a compound carries its elements' errors in proportion.", "The states at the Fermi level are averaged over about 0.1 eV.", "Our list of phases has no other structure of this formula, so none was compared."], "structure": {"cell": {"a": 7.279, "c": 4.427}, "sites": [["Ca", "3f", 0.4173, 0, 0], ["Pd", "1a", 0, 0, 0], ["In", "3g", 0.7524, 0, 0.5], ["Si", "2d", "1/3", "2/3", 0.5]], "relaxed_in": "r²SCAN", "before_relaxation": {"source": "a calculated one from the Alexandria database", "space_group": "P-62m", "cell": {"a": 7.326, "c": 4.436}, "sites": [["Ca", "3f", 0.4179, 0, 0], ["Pd", "1a", 0, 0, 0], ["In", "3g", 0.7508, 0, 0.5], ["Si", "2d", "1/3", "2/3", 0.5]]}}, "values": {"formation_energy_eV_per_atom": -0.616, "energy_above_hull_meV_per_atom": 63, "cohesive_energy_eV_per_atom": 3.6, "band_gap_eV": 0.0, "states_at_fermi_level_per_eV_per_atom": 0.26, "unenhanced_sommerfeld_coefficient_mJ_per_K2_per_mol_of_atoms": 0.62, "density_g_per_cm3": 5.13, "volume_Å3_per_atom": 22.57, "magnetic_order": "none", "dimensions_of_bonding": 3, "is_polar": false, "nearest_neighbours_Å": {"In–Si": 2.79, "Pd–In": 2.85, "Ca–Pd": 3.04}, "neighbours": {"Ca": "1 Pd at 3.04 Å, 4 Si at 3.11 Å, 6 In (2 at 3.29 and 4 at 3.45 Å) and 4 Ca at 3.79 Å", "Pd": "6 In at 2.85 Å and 3 Ca at 3.04 Å", "In": "2 Si at 2.79 Å, 2 Pd at 2.85 Å, 2 In at 3.12 Å and 6 Ca (2 at 3.29 and 4 at 3.45 Å)", "Si": "3 In at 2.79 Å and 6 Ca at 3.11 Å"}, "lowest_mixture_of_other_formulas": [{"formula": "CaIn2", "space_group": "P6_3/mmc", "share_of_atoms": 0.5, "formation_energy_eV_per_atom": -0.594, "structure_is_from": "the Materials Project"}, {"formula": "Ca2PdSi3", "space_group": "P6/mmm", "share_of_atoms": 0.356, "formation_energy_eV_per_atom": -0.733, "structure_is_by_analogy": true}, {"formula": "Ca4Pd4Si3", "space_group": "C2/c", "share_of_atoms": 0.082, "formation_energy_eV_per_atom": -0.845, "structure_is_from": "the Materials Project"}, {"formula": "Ca5Pd6Si6", "space_group": "Im-3m", "share_of_atoms": 0.063, "formation_energy_eV_per_atom": -0.836, "structure_is_by_analogy": true}], "energy_above_that_mixture_meV_per_atom": 63}, "notes_on_the_results": {"notes": ["The formation energy is relative to fcc Ca, fcc Pd (ferromagnetic in r²SCAN, unlike the real metal; the moments lower that metal by about 10 meV per Pd atom), tetragonal In and diamond Si.", "No moments survive from a start with parallel spins."]}, "run_times": {"relaxation_and_ground_state": ["The learned potential PET-MAD, first guess at the structure, which DFT may not use (9 atoms): 13 s on 4 vCPUs (AMD EPYC).", "r²SCAN single point, 4 runs (9 atoms): from 9 s (200 k-points, light settings) to 18 s (539 k-points) on 4 vCPUs (AMD EPYC), summing to 57 s.", "r²SCAN relaxation (9 atoms, 225 k-points, 4 steps): 16 s on 4 vCPUs (AMD EPYC).", "r²SCAN single point with band energies (9 atoms, 324 k-points, bands at 116 k-points): 14 s on 16 vCPUs (AMD EPYC).", "Together these used 9.5 vCPU-minutes."]}}